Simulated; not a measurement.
{"formula": "Sr5As4", "space_group": "Cmce", "property": "lattice thermal conductivity", "of": {"temperature_K": 600}, "method": {"name": "the phonons' Boltzmann equation with three-phonon, four-phonon and isotope scattering, and wave-like tunnelling between branches, on forces from r²SCAN+rVV10", "program": "The DFT code, phono3py 4.13 and FourPhonon 1.3, with our own scripts for the force constants", "known_error": "In our test of r²SCAN near 300 K on 7 crystals with such strongly damped phonons, it was typically a factor of 1.4 from the measured value, and mostly too low."}, "notes": ["The conductivity is a mean over directions, for the perfect lattice as it is at 0 K, whether or not that survives to this temperature.", "The force constants were fitted to the forces in 78 randomly displaced supercells, with Born charges found by perturbation theory with r²SCAN.", "The strongest bonds set the cubic forces' share, which says little of a loosely held atom.", "The carriers' medians are weighted by the heat that each mode carries, and that of the free path needn't be the product of the other two. These medians follow whichever modes still carry the heat, so more scattering can raise them.", "Branches are counted from the lowest at each wavevector.", "The phonons' mesh has 294 wavevectors, and a listed mode's share of the heat is that of all its equivalent wavevectors together. The modes nearest Γ also stand for the longer waves that the mesh misses, so their shares, and those of the lowest frequencies, depend on the mesh.", "Tunnelling between branches is in the conductivity, and is left out of the shares of the heat and of the medians.", "An element's sites are numbered in the order in which the structure lists them.", "Wavevectors q are in the reciprocal axes of the conventional cell."], "caution": "Some of these results are doubtful; see the notes after them.", "structure": {"cell": {"a": 16.074, "b": 8.116, "c": 8.156}, "sites": [["Sr", "4a", 0, 0, 0], ["Sr", "16g", 0.1468, 0.1683, 0.3367], ["As", "8d", 0.1968, 0, 0], ["As", "8f", 0, 0.1105, 0.6103]], "relaxed_in": "r²SCAN+rVV10", "starting_structure": "a calculated one from the Open Quantum Materials Database"}, "values": {"conductivity_W_per_m_K": 0.94, "conductivity_by_axis_W_per_m_K": {"a": 0.9, "b": 0.92, "c": 1.0}, "isotopically_pure_conductivity_W_per_m_K": 0.94, "conductivity_in_100_nm_grains_W_per_m_K": 0.84, "conductivity_by_axis_within_one_100_nm_grain_W_per_m_K": {"a": 0.8, "b": 0.83, "c": 0.9}, "frequency_below_which_heat_is_carried_in_100_nm_grains_cm-1": {"50%": 44, "90%": 123}, "percent_of_heat_by_the_lowest_three_branches_in_100_nm_grains": 62, "lattice_thermal_diffusivity_mm2_per_s": 0.68, "isochoric_heat_capacity_MJ_per_m3_K": 1.39, "heat_carriers": {"median_free_path_nm": 9.8, "median_speed_km_per_s": 2.1, "median_lifetime_ps": 3.5, "percent_of_heat_capacity_that_carries_half_the_heat": 0.99}, "frequency_below_which_heat_is_carried_cm-1": {"50%": 38, "90%": 118}, "percent_of_heat_by_frequency_cm-1": {"0 to 20": 10, "20 to 40": 42, "40 to 60": 19, "60 to 80": 8, "80 to 100": 7, "100 to 120": 5, "120 to 140": 5, "over 140": 5}, "percent_of_heat_by_branch": {"1": 18, "2": 27, "3": 23, "4": 3, "5": 3, "6": 1, "7 to 54": 25}, "modes_that_carry_the_most_heat": [{"branch": 3, "at": "q = (1/3, 0, 0)", "equivalent_wavevectors": 2, "frequency_cm-1": 30, "speed_km_per_s": 4.2, "lifetime_ps": 12, "percent_of_heat": 3.7}, {"branch": 3, "at": "q = (0, 0, 1/7)", "equivalent_wavevectors": 2, "frequency_cm-1": 25, "speed_km_per_s": 4.2, "lifetime_ps": 14, "percent_of_heat": 3.3}, {"branch": 3, "at": "q = (0, 1/7, 0)", "equivalent_wavevectors": 2, "frequency_cm-1": 26, "speed_km_per_s": 4.3, "lifetime_ps": 13, "percent_of_heat": 3.2}, {"branch": 3, "at": "q = (1/3, 0, 1/7)", "equivalent_wavevectors": 4, "frequency_cm-1": 38, "speed_km_per_s": 4.0, "lifetime_ps": 6.6, "percent_of_heat": 2.8}, {"branch": 3, "at": "q = (0, 1/7, 1/7)", "equivalent_wavevectors": 4, "frequency_cm-1": 33, "speed_km_per_s": 3.8, "lifetime_ps": 7.5, "percent_of_heat": 2.6}, {"branch": 2, "at": "q = (1/3, 0, 1/7)", "equivalent_wavevectors": 4, "frequency_cm-1": 24, "speed_km_per_s": 2.6, "lifetime_ps": 14, "percent_of_heat": 2.4}, {"branch": 2, "at": "q = (1/3, 1/7, 1/7)", "equivalent_wavevectors": 8, "frequency_cm-1": 28, "speed_km_per_s": 2.5, "lifetime_ps": 8.5, "percent_of_heat": 2.3}, {"branch": 2, "at": "q = (0, 0, 1/7)", "equivalent_wavevectors": 2, "frequency_cm-1": 15, "speed_km_per_s": 2.6, "lifetime_ps": 25, "percent_of_heat": 2.2}], "heat_capacity_weighted_anharmonic_linewidth_percent_of_frequency": 4.9, "that_linewidth_without_four_phonon_scattering_percent": 3.1, "cubic_forces_at_classical_thermal_displacements_percent_of_harmonic": 28, "four_phonon_percent_of_heat_carrying_phonons_scattering": 11, "tunnelling_percent_of_conductivity": 29}, "ground_state": {"method": "r²SCAN+rVV10", "program": "dft", "energy_above_hull_meV_per_atom": 0, "magnetic_order": "none"}, "notes_on_the_results": {"notes": ["The conductivity would be 10% higher without four-phonon scattering, and unchanged in the relaxation-time approximation.", "Our own correction for the longest sound waves, which phono3py's mesh samples poorly, gives 10% of the conductivity.", "The grains' walls are taken to scatter every phonon. The conductivity in grains includes 0.28 W/(m K) of tunnelling, which was calculated again with the walls' scattering added to the modes' widths. The values by axis within one grain include tunnelling.", "Tunnelling isn't calculated again for the mean values without four-phonon scattering and with one isotope of each element, but is held at 0.27 W/(m K).", "By the fitted force constants, the lowest optical mode at Γ is 50 cm⁻¹, moving the atoms mostly along b, with 59% of its kinetic energy on Sr (47% on Sr2 and 13% on Sr1) and 41% on As (21% on As2 and 20% on As1); and the lowest mode of the waves that double the cell, at the zone-boundary point q = (1, 0, 0), is 18 cm⁻¹, with 67% of its kinetic energy on Sr (61% on Sr2) and 33% on As (17% on As1 and 16% on As2). Under 40 cm⁻¹ the fit can be off by tens of cm⁻¹, and can hide a weak instability. A mode can be low because its atoms are heavy, so these shares needn't show which atom is held most loosely.", "At 600 K its phonons are strongly damped. Heat then also shifts their frequencies, which is left out, and can change the value by a third or more.", "A separate calculation of its harmonic spectrum, by frozen waves, found no imaginary mode at its own wavevectors.", "The remaining notes are on the crystal's structure and ground state.", "At its size, the gap in r²SCAN+rVV10 is typically 20 to 40% too narrow, by our tests, and can be under half the real one."]}, "run_times": {"this_property": ["Drawing of randomly displaced supercells: 1 s on 4 vCPUs (Intel Xeon).", "r²SCAN+rVV10 single point, 82 runs: from 7 s (54 atoms, 4 k-points) to 93 s (90 atoms, 2×2×2 k-mesh) on 16 vCPUs, summing to 37 min.", "r²SCAN DFPT permittivity and Born charges with their ground state (18 atoms, 48 k-points, further k-points of its own for the field's response): 79 s on 16 vCPUs (Intel Xeon).", "phono3py and FourPhonon, phonon Boltzmann transport with three-phonon scattering and randomly sampled four-phonon processes, after a fit of force constants to given forces (18 atoms, 294 three-phonon q-points): 4.8 min on 16 vCPUs (AMD EPYC).", "Together these used 12 vCPU-hours."]}}